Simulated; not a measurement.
{"formula": "CaAsP2", "space_group": "P-1", "property": "dielectric response", "method": {"name": "r²SCAN perturbation theory, at 0 K", "program": "dft", "known_error": "In our tests against measurements, in r²SCAN, electronic permittivities were typically 5% off (81 crystals)."}, "notes": ["HSE06, or a U, can also open a gap in a crystal that is really a metal, and an insulator's response then doesn't apply to it."], "caution": "Some of these results are doubtful; see the notes after them.", "structure": {"cell": {"a": 5.667, "b": 5.746, "c": 5.797, "alpha": 69.44, "beta": 79.84, "gamma": 75.61}, "sites": [["Ca", "2i", 0.1826, 0.1389, 0.1477], ["As", "2i", 0.3597, 0.6883, 0.8885], ["P", "2i", 0.0972, 0.302, 0.5975], ["P", "2i", 0.4883, 0.3042, 0.513]], "relaxed_in": "r²SCAN", "starting_structure": "a calculated one, made by putting other elements into a structure from the Materials Project or the Crystallography Open Database and relaxing it with the learned potential PET-OMat"}, "values": {"static_permittivity": null, "electronic_permittivity": null, "ionic_permittivity": null, "refractive_index": null, "principal_refractive_indices": null, "birefringence": null, "reflectance_below_the_gap": null, "electronic_polarisability_Å3_per_formula_unit": null, "static_permittivity_tensor": null, "electronic_permittivity_tensor": null, "born_charges_e": null, "infrared_active_frequencies_cm-1": null, "permittivity_that_each_adds": null, "other_optical_frequencies_cm-1": null, "highest_polar_longitudinal_frequency_cm-1": null}, "ground_state": {"method": "r²SCAN", "program": "dft", "energy_above_hull_meV_per_atom": 9, "magnetic_order": "none"}, "notes_on_the_results": {"notes": ["No permittivity is given. In r²SCAN the crystal has no gap, so it screens a steady field completely.", "The crystal has no gap in r²SCAN, and a separate run found one of 0.36 eV in HSE06.", "The remaining notes are on the crystal's structure and ground state.", "The ground state's bands, in r²SCAN, touch or overlap only slightly, and that functional can close a real gap."]}}